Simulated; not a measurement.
{"formula": "Cs3Pb2PaTe6", "space_group": "C2/m", "property": "refractive index and optical absorption", "method": {"name": "r²SCAN+rVV10 by independent particles, moved to HSE06's gap, without excitons, local fields, phonons or spin–orbit coupling", "program": "dft", "known_error": "In our tests on 54 crystals with direct gaps over 1.2 eV, it missed the refractive index measured below the gap by 3% on average, while Abbe numbers were about a quarter too high, and absorption near the edge was often only half the measured."}, "notes": ["The onsets share the error of HSE06's gap. In our three tests on gaps that end in an empty f level, HSE06 without spin–orbit coupling lay 0 to 1.1 eV above the measured optical gap.", "Coordinates of k are in the reciprocal axes of the conventional cell.", "The remaining notes are on the crystal's structure and ground state.", "Few compounds of Pa have been made, so a missing competing phase is likelier than usual.", "Without spin–orbit coupling, the gap in r²SCAN+rVV10 of a compound of Pb, Bi or Po can be far wider than the real one, as it is in PbTe and Bi₂Te₃.", "With spin–orbit coupling a gap in r²SCAN+rVV10 is usually too narrow, so it needn't be nearer the real one than the gap without."], "caution": "Some of these results are doubtful; see the notes after them.", "structure": {"cell": {"a": 8.096, "b": 13.961, "c": 9.125, "beta": 106.93}, "sites": [["Cs", "2a", 0, 0, 0], ["Cs", "4g", 0, 0.3225, 0], ["Pb", "4h", 0, 0.1648, 0.5], ["Pa", "2d", 0, 0.5, 0.5], ["Te", "4i", 0.2567, 0, 0.6978], ["Te", "8j", 0.2188, 0.3444, 0.6919]], "relaxed_in": "r²SCAN+rVV10", "starting_structure": "a calculated one from the Alexandria database"}, "values": {"refractive_index_at_long_wavelengths": 2.68, "electronic_permittivity": 7.2, "refractive_index_at_589_nm": 3.19, "refractive_index_at_589_nm_by_polarisation": {"perpendicular to the ab plane": 2.72, "along b": 3.39, "along a": 3.4}, "birefringence_at_long_wavelengths": 0.292, "birefringence_at_589_nm": 0.672, "abbe_number": null, "onset_of_direct_absorption_at_1_per_μm_eV": 2.22, "onset_above_band_gap_eV": 0.23, "onset_of_direct_absorption_at_10_per_μm_eV": 2.35, "direct_absorption_at_589_nm_per_μm": 0.13, "efficiency_of_an_ideal_solar_cell_0.5_μm_thick_by_direct_absorption_percent": 16.9}, "ground_state": {"method": "r²SCAN+rVV10", "program": "dft", "energy_above_hull_meV_per_atom": 0, "magnetic_order": "none"}, "notes_on_the_results": {"notes": ["Every transition is moved up by 0.69 eV, which makes the least direct gap 2.01 eV, as in HSE06. That is also its band gap, to within 0.02 eV.", "The transition across r²SCAN+rVV10's least direct gap, at a point near k = (0.05, 0, −0.38), is forbidden or nearly so: its Kane energy 2|p|²/m is under 0.01 eV. The first transition at that point whose mean Kane energy is 1 eV or more lies 1.65 eV higher.", "Some polarisation reaches 1 per μm at 2.19 eV, and at 2.38 eV all of them do, a spread of 0.20 eV. The first polarisation lies along b and the last perpendicular to the ab plane, 90° apart.", "Up to 9 eV, the mean ε₂, smoothed by 0.1 eV, has peaks of 4.7 at 2.8 eV and 14 at 5.0 eV.", "Light of 589 nm lies above the direct gap, so the index there is the real part of a complex one, which we haven't tested and which can change fast with the wavelength. The mean index rises by 0.2899 from 656 to 486 nm, for an Abbe number of 7.6, which doesn't count, since the crystal absorbs at or near those wavelengths.", "Sunlight (AM1.5G) offers 14.8 mA/cm² above the band gap of 1.99 eV, of which a film 500 nm thick on a mirror, with no reflection at its front, absorbs 10.9. With only the radiative loss of a perfect absorber with that gap, a film's efficiency would be 16.9%.", "If p, d or f levels of Pb, Pa and Te form a band edge, spin–orbit coupling mixes them, which can brighten a weak or forbidden transition, though not one that parity forbids, and can shrink the spread between polarisations. r²SCAN+rVV10 misplaces the f levels of Pa, so the transitions from or to them are unreliable.", "Spin–orbit coupling, which is left out, narrows the least direct gap by 0.18 eV, and may move the onsets by as much. The absorption at 589 nm could then be much stronger."]}, "run_times": {"this_property": ["HSE06 single point with band energies (12 atoms, 36 k-points, bands at 7 k-points): 2.9 min on 32 vCPUs (Intel Xeon).", "r²SCAN+rVV10 single point with independent-particle optics (12 atoms, 32 k-points, 16-point k-mesh for the optics, 176 bands, k·p interpolation between the k-points): 1.9 min on 4 vCPUs (Intel Xeon).", "r²SCAN+rVV10 single point with independent-particle optics (12 atoms, 32 k-points, 1 k-point for the optics, 34 empty bands): 59 s on 4 vCPUs (Intel Xeon).", "Together these used 1.7 vCPU-hours."]}}